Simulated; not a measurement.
{"formula": "CsTmS2", "space_group": "R-3m", "property": "point defect", "of": {"defect": "Cl on S's site"}, "method": {"name": "HSE06 supercell at one k-point, with the atoms held where r²SCAN+rVV10 left them after a search in PBEsol, and corrected for its size", "program": "VASP 6.6.1, with our DFT code for the band gap and the permittivities, and pydefect 0.10.1 for the correction"}, "notes": ["Charges from +1 to −1 were calculated, in a supercell of 48 atoms whose images lie 11.5 Å apart. There, at one mean-value k-point, away from Γ, VASP relaxed nine defect structures with PBEsol, and then, with r²SCAN+rVV10, the best at each charge that the defect held. A relaxation stops, often at its first step in the second functional, once it is predicted to gain under 4 meV more in the first or 8 meV in the second, and that gain is counted. One that runs out of steps may have up to 50 meV left. The size correction (after Kumagai and Oba) uses a static permittivity of 8.8 to 12.7 by axis.", "Only the nearest neighbours are listed, so longer bonds may be left out.", "The remaining notes are on the crystal's structure and ground state.", "Tm is calculated as trivalent, with its 4f electrons held in the core, so their moment and levels are left out. Its PAW file is pslibrary's, regenerated with an added f projector that was set by agreement with VASP.", "Tm's empty 4f level may really lie below the conduction band, and narrow the gap.", "The gap in r²SCAN+rVV10 is usually too narrow, unless a real 4f level lies inside it."], "caution": "Some of these results are doubtful; see the notes after them.", "values": {"host_band_gap_eV": 3.0, "stable_charges": [1, 0], "transition_levels": [{"charges": "+1/0", "above_valence_band_eV": 2.95, "below_conduction_band_eV": 0.05, "kind": "shallow donor"}]}, "structure": {"cell": {"a": 3.995, "c": 23.999}, "sites": [["Cs", "3a", 0, 0, 0], ["Tm", "3b", 0, 0, 0.5], ["S", "6c", 0, 0, 0.2269]], "relaxed_in": "r²SCAN+rVV10", "starting_structure": "a calculated one from the Materials Project"}, "ground_state": {"method": "r²SCAN+rVV10", "program": "our DFT code", "energy_above_hull_meV_per_atom": 0, "magnetic_order_without_4f_moments": "none"}, "notes_on_the_results": {"notes": ["VASP then ran HSE06 on two of the defect's structures and on the perfect cell, with the atoms held. Those are the states that were stable in r²SCAN or might become so, and the hybrid hasn't tested any other charge. The valence-band top is the perfect cell's highest level, moved by r²SCAN's step from its k-point to the true top, and the gap of 3.0 eV is HSE06's by our DFT code. The 4f electrons of Tm are held in the core, so any band edge, level or trapping that they would bring is left out.", "As the Fermi level rises through the gap, the defect's charge goes from +1 to 0. (+1/0) is shallow: no deeper state of its electron was found, and a hydrogen-like model with a calculated band mass of 0.44 free-electron masses binds it by roughly 0.048 eV. No negative state was found to be stable in the gap.", "Counting from the valence-band top, the study from r²SCAN+rVV10's energies, in the same gap, has (+1/0) shallow, about 0.048 eV from the conduction-band bottom by a hydrogen-like model.", "At a charge of +1, it has 3 Tm at 2.87 Å and 3 Cs at 3.51 Å, where S had 3 Tm at 2.72 Å and 3 Cs at 3.44 Å.", "In HSE06 some of the charge is in a band at a charge of 0, so that state is left out.", "At a charge of −1 the extra electrons spread widely from each of the search's usual starting structures that settled in PBEsol, whose conduction band lies too low. So three distorted starting structures were relaxed again at a k-point where that band lies 0.38 eV higher. None gave a settled structure with those electrons localised in the gap. A DX centre isn't ruled out.", "These further numbers aren't settled. A state at a charge of 0 isn't counted, since some of the charge is in a band. If it is counted, then by HSE06's own states, at +1 and 0, (+1/0) lies 0.03 eV inside the conduction band. The energy of so spread an electron depends on the cell. At its one k-point, the perfect crystal's lowest empty level lies 0.30 eV above the conduction-band bottom, and the electron gains up to 0.10 eV by exchange with itself.", "A shallow level's depth isn't the hybrid's own, since the model takes its mass and permittivity from the study in r²SCAN. HSE06 often makes so wide a gap too narrow, by a few tenths of an eV or, in the widest, by over 2 eV, so levels may lie further from one edge or both than is given, and one just inside the true gap may be missed.", "Another form of this crystal is 2 meV per atom lower, so this one may be unstable to a distortion that this supercell can't hold."], "on_the_method": {"known_error": "Twenty donors' levels were 0.13 eV from measured ones on average, but the eight deeper than 0.1 eV were 0.3 off and the worst 1.2."}}, "run_times": {"this_property": ["Our DFT code, r²SCAN single point, 2 runs (4 atoms): 5 s (100 k-points) and 6 s (392 k-points) on 4 vCPUs (AMD EPYC).", "Our DFT code, r²SCAN single point with band energies, 3 runs (4 atoms): from 6 s (100 k-points, bands at 13 k-points) to 7 s (100 k-points, bands at 60 k-points) on 4 vCPUs (AMD EPYC), summing to 19 s.", "Our DFT code, HSE06 single point with band energies (4 atoms, 100 k-points, bands at 1 k-point): 16 s on 16 vCPUs (AMD EPYC).", "Our DFT code, r²SCAN DFPT Γ-point phonons, permittivity and Born charges with their ground state (4 atoms, 100 k-points, 240-point k-mesh for the field's response in a reduced basis, 1,600-point k-mesh for the sum of the electric susceptibility): 3.3 min on 4 vCPUs (AMD EPYC).", "pydefect, finite-size charge corrections, 9 runs: 2 s each on 4 vCPUs, summing to 18 s.", "Its runs, timed or not, include those on the perfect crystal, and the semilocal search for the defect's structures."]}}